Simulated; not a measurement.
{"formula": "MgZnGa3", "space_group": "P2_1/m", "property": "orbital make-up of the electronic states", "method": {"name": "r²SCAN, with Löwdin's projections of the states", "program": "our DFT code", "known_error": "In our tests on 61 crystals, our DFT code and VASP agreed within 0.05 eV on a centre and 1 point on a share nine times in ten, but another choice of orbitals often changes a share by 10 to 60% of itself, and typically moves a centre by 0.1 eV, or by 0.3 for an early metal's d and 0.7 for a metal's p."}, "notes": ["Our DFT code projects the states on free atoms' orbitals, made orthogonal by Löwdin's method, and our own script averages over energy, so counts and shares are approximate.", "A shell's centre is the mean energy of the middle 80% of its filled states, over all its element's atoms, and its marks are the means around their 10% and 90% points. Its count includes its share of the bonds, so a formally empty shell has one too.", "In our tests against measurement (in arXiv:1505.05245 and arXiv:2007.11150), r²SCAN put the d states of Zn and Cd 1.6 to 3.2 eV too high.", "Energies are from the Fermi level, and states are counted down to −17 eV. A shell may have gaps between its marks, so its centre is a mean and needn't be a level. Weight in a distant band can pull a mark far out, and the centre too.", "Densities of states are of both spins, and are converged to about 5%, except beside narrow peaks and in dips. Those at the Fermi level are averaged over about 0.1 eV, so beside a steep edge they take in its tail.", "The rest of the states lies in shells that aren't named, such as most elements' outer s, or in no orbital, as between the atoms. Most metals' empty p shells aren't projected on, so their neighbours' counts and shares take in part of that weight."], "caution": "The crystal's structure or ground state is in some doubt; see the notes after the results.", "structure": {"cell": {"a": 5.898, "b": 5.428, "c": 5.599, "beta": 83.68}, "sites": [["Mg", "2e", 0.1127, 0.25, 0.1128], ["Zn", "2e", 0.9539, 0.25, 0.6279], ["Ga", "2e", 0.6186, 0.25, 0.9471], ["Ga", "4f", 0.3235, 0.5011, 0.6499]], "relaxed_in": "r²SCAN", "starting_structure": "a calculated one from the Alexandria database"}, "values": {"filled_shells": {"Zn 3d": {"electrons_per_atom": 9.9, "centre_eV": -7.9, "lower_mark_eV": -8.1, "upper_mark_eV": -7.6}, "Ga 4s": {"electrons_per_atom": 1.3, "centre_eV": -6.14, "lower_mark_eV": -10.2, "upper_mark_eV": -1.4}, "Ga 4p": {"electrons_per_atom": 2.4, "centre_eV": -3.9, "lower_mark_eV": -8.7, "upper_mark_eV": -0.7}}, "states_at_the_fermi_level_per_eV_per_atom": 0.35, "mean_states_per_eV_per_atom_in_ranges_from_the_fermi_level": {"−1.5 to 0 eV": 0.33, "−0.3 to 0 eV": 0.34, "0 to 0.3 eV": 0.33, "0 to 1.5 eV": 0.33}, "shares_at_the_fermi_level_percent": {"Ga 4p": 60, "Ga 4s": 17, "Zn 3d": 1, "the rest": 22}, "states_at_the_fermi_level_per_eV_per_atom_of_its_element": {"Zn 3d": 0.012, "Ga 4s": 0.1, "Ga 4p": 0.35}}, "ground_state": {"method": "r²SCAN", "program": "our DFT code", "energy_above_hull_meV_per_atom": 87, "magnetic_order": "none"}, "notes_on_the_results": {"notes": ["Within 1.5 eV of the Fermi level the density of states, per eV and atom and averaged over about 0.1 eV, is highest (0.38) at −1.25 eV. Within 1.5 eV of the Fermi level it is lowest (0.27) at −0.90 eV.", "The remaining notes are on the crystal's structure and ground state.", "The crystal's relaxation moved far from the starting structure."]}, "run_times": {"this_property": ["Our DFT code, r²SCAN single point with density of states (10 atoms, 294 k-points, 1,584-point k-mesh for the density of states): 30 s on 16 vCPUs (AMD EPYC)."]}}